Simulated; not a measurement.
{"formula": "MgZrNi2Bi2", "space_group": "I-42d", "property": "relaxed structure and formation energy", "method": {"name": "r²SCAN", "program": "dft", "known_error": "On compounds other than oxides and halides in our tests, it missed measured formation enthalpies by 0.06 eV per atom and volumes by 1.6% on average. Its competing phases and elements may have used one too. Put on one zero, their energies agreed within 0.13 meV per atom in nine of ten, but about one magnetic run in fifty ended in another state."}, "notes": ["A learned potential took the relaxation's first steps, and DFT finished it. No distortion of lower symmetry was looked for, except any that an order of spins or orbitals brings, so the crystal may be unstable against one.", "The values with spin–orbit coupling rest on a further run, with no atom moved. All the others leave it out. In our tests on four compounds of Pb, formation energies lay 0.12 eV per atom below measured enthalpies on average without the coupling, and 0.03 below with it.", "The hull is built from a list of measured and predicted phases of these elements, in the same method. Most of those were relaxed by a learned potential and then loosely by DFT, which in a few left the potential's cell as it was.", "In our tests the cohesive energies of 22 transition metals missed by 0.4 eV per atom on average, and a compound carries its elements' errors in proportion.", "Without spin–orbit coupling, which lowers free atoms of Tl, Pb, Bi and Po, the cohesive energy is too high.", "Our list of phases has no other structure of this formula, so none was compared.", "Without spin–orbit coupling, the gap in r²SCAN of a compound of Pb, Bi or Po can be far wider than the real one, as it is in PbTe and Bi₂Te₃."], "caution": "Some of these results are doubtful; see the notes after them.", "values": {"formation_energy_eV_per_atom": -0.415, "energy_above_hull_meV_per_atom": 0, "cohesive_energy_eV_per_atom": 3.96, "band_gap_eV": 0.28, "gap_is_direct": false, "least_direct_gap_eV": 0.31, "density_g_per_cm3": 8.99, "volume_Å3_per_atom": 20.03, "magnetic_order": "none", "formation_energy_with_spin_orbit_eV_per_atom": -0.371, "band_gap_with_spin_orbit_eV": 0.28, "least_direct_gap_with_spin_orbit_eV": 0.3, "dimensions_of_bonding": 3, "is_polar": false, "nearest_neighbours_Å": {"Zr–Ni": 2.64, "Ni–Bi": 2.68, "Mg–Ni": 2.75}, "neighbours": {"Mg": "4 Ni at 2.75 Å and 6 Bi (2 at 3.04 and 4 at 3.11 Å)", "Zr": "4 Ni at 2.64 Å and 6 Bi (4 at 3.11 and 2 at 3.17 Å)", "Ni": "2 Zr at 2.64 Å, 4 Bi (2 at 2.68 and 2 at 2.71 Å) and 2 Mg at 2.75 Å", "Bi": "4 Ni (2 at 2.68 and 2 at 2.71 Å), 3 Mg (1 at 3.04 and 2 at 3.11 Å) and 3 Zr (2 at 3.11 and 1 at 3.17 Å)"}, "lowest_mixture_of_other_formulas": [{"formula": "Zr3Ni4Bi4", "space_group": "I-42m", "share_of_atoms": 0.474, "formation_energy_eV_per_atom": -0.445, "structure_is_from": "OQMD"}, {"formula": "Mg3Bi2", "space_group": "Ia-3", "share_of_atoms": 0.253, "formation_energy_eV_per_atom": -0.324, "structure_is_from": "the Materials Project"}, {"formula": "Zr2Ni7", "space_group": "C2/m", "share_of_atoms": 0.169, "formation_energy_eV_per_atom": -0.402, "structure_is_from": "the Materials Project"}, {"formula": "MgNi2Bi4", "space_group": "Cmcm", "share_of_atoms": 0.105, "formation_energy_eV_per_atom": -0.11, "structure_is_from": "OQMD"}], "energy_above_that_mixture_meV_per_atom": -43}, "structure": {"cell": {"a": 6.218, "c": 12.434}, "sites": [["Mg", "4a", 0, 0, 0], ["Zr", "4b", 0, 0, 0.5], ["Ni", "8d", 0.2651, 0.25, 0.125], ["Bi", "8c", 0, 0, 0.2447]], "relaxed_in": "r²SCAN", "before_relaxation": {"source": "a calculated one from the Open Quantum Materials Database", "space_group": "I-42d", "cell": {"a": 6.263, "c": 12.522}, "sites": [["Mg", "4a", 0, 0, 0], ["Zr", "4b", 0, 0, 0.5], ["Ni", "8d", 0.2621, 0.25, 0.125], ["Bi", "8c", 0, 0, 0.2447]]}}, "notes_on_the_results": {"notes": ["With a gap as narrow as this crystal's, r²SCAN can put the wrong valley lowest, as it does in Ge.", "The formation energy is relative to hcp Mg, ω-Zr (lower in r²SCAN than its usual form), ferromagnetic fcc Ni and rhombohedral Bi.", "The relaxed crystal is itself among the listed phases, one from OQMD.", "No moments survive from a start with parallel spins.", "The band gap is indirect, from Γ to a point near k = (0, 0, 0.67). The least direct gap lies at Γ. Here k is in the reciprocal axes of the conventional cell.", "Spin–orbit coupling changes the gap little, and narrows the direct gaps little on average, so the bands are taken not to be inverted by it."]}, "run_times": {"relaxation_and_ground_state": ["The learned potential PET-OMat, first guess at the structure, which DFT may not use (12 atoms): 8 s on 4 vCPUs (Intel Xeon).", "r²SCAN single point, 6 runs (12 atoms): from 11 s (75 k-points, light settings) to 26 s (6×6×6 k-mesh) on 4 vCPUs (AMD EPYC), summing to 1.9 min.", "r²SCAN relaxation (12 atoms, 75 k-points, 5 steps): 25 s on 4 vCPUs (AMD EPYC).", "r²SCAN single point with band energies, 2 runs (12 atoms, 5×5×5 k-mesh): 20 s (bands at 9 k-points) and 41 s (bands at 62 k-points) on 4 vCPUs (AMD EPYC).", "r²SCAN+SOC single point with band energies, 2 runs (12 atoms, 75 k-points): 20 s (bands at 11 k-points) and 37 s (with a search for the band edges over many further k-points) on 16 vCPUs (AMD EPYC).", "Together these used 29 vCPU-minutes."]}}